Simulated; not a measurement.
{"property": "hyperfine couplings of a paramagnetic defect, as ESR and ENDOR would see them", "host": "wurtzite GaN", "formula": "GaN", "defect": "Cd on a site of Ga next to Mn on a site of Ga", "symbol": "Cd_Ga–Mn_Ga", "charge": 0, "spin_S": "3/2", "method": "Every coupling is calculated by DFT, and not measured, in the plane-wave PAW program VASP 6.6.1 (a patched build), with the tensors as in Szász, Hornos, Marsman and Gali (Phys. Rev. B 88, 075202). Each is under its method's name: the screened hybrid HSE06; DD-PBE0, an unscreened hybrid with a share of 1/ε∞ = 0.184 of exact exchange (with ε∞ from r²SCAN in our DFT code); the meta-GGA r²SCAN; or the GGA PBEsol. With less exact exchange a trapped carrier tends to spread further. The cell has 156 sites, on r²SCAN's lattice from our DFT code, with the Γ point alone, a cutoff of 405 eV and the PAW files Cd_GW, Ga_d_GW, Mn_pv and N. The starting structure and the spin came from an earlier search over sites, shapes and spins, in r²SCAN and HSE06 in our DFT code. HSE06 relaxed it at that spin, aiming at forces under 0.05 eV/Å. Each method was then made self-consistent at that one structure and spin, from HSE06's orbitals. To show the one k-point's error, which is probably smaller in the hybrids, PBEsol was also run on a 2×2×2 Monkhorst–Pack mesh. The contact term includes VASP's perturbative term for the core's polarisation at Mn and N, which VASP finds with a GGA's potential in every method. It leaves out the frozen core's polarisation at Cd and Ga. No zero-field splitting is given, since this method can't give one for spins on heavier atoms or on separate anions. The calculation is scalar-relativistic, with no spin–orbit coupling, and so has no g shift and no orbital term. It has no vibrations either. Nuclear spins, moments and abundances are from EasySpin's table, after Stone (IAEA INDC(NDS)-0658 and 0650).", "lab_check": "For transition-metal guests' own nuclei, the method missed its check against 28 measured couplings: HSE06's median error in a coupling's size was 39%, with 8 within 30%. DD-PBE0's was 39%, r²SCAN's 51% and PBEsol's 48%. Even the 16 d³ and d⁵ ions of V to Fe, which have little orbital moment, were all too small in size in HSE06, by 30 to 57%. The 5 d⁷ and d⁸ ions of Co, Ni and Cu, whose orbital term is left out, were all too large, by 15 to 216%. For nuclei other than transition-metal guests' own, the method passed its check against 73 measured couplings of 45 centres: HSE06's median error in a coupling's size was 7%, with 65 within 30%. DD-PBE0's was 7%, r²SCAN's 10% and PBEsol's 19%. HSE06's median error in 16 measured quadrupole couplings' sizes was 8%, and 58 of 71 centres had the point group of their source's model. Signs weren't checked, and many of the measured values were read from abstracts or from others' tables. Another 8 measured centres have no finished calculation.", "known_error": "In tests in HSE06 on a few centres, the largest coupling of the atom with the most spin changed by up to 7% in a cell twice as large (5 centres, in SiC, AlN, Si₃N₄ and HfO₂), by up to 3% with a higher cutoff and finer grids (9 centres), and by under 1% when relaxed further (10). In the first two of those tests, weaker couplings changed by up to 11% and 6%. All of those were at the Γ point. For five more centres in smaller cells of InGaZnO₄, In₂O₃ and ZnO, three of them at a mean-value point, the higher cutoff and finer grids changed none by over 4%. In narrower gaps the spin reaches further, and the errors are larger: for Se⁺ in Si, in PBEsol, 512 sites on a mesh changed the nearest Si's coupling by about 20%, and a weaker one by over a factor of two. Each PAW file was tested on a few small radicals or free ions, against all-electron X2C in PySCF in the same functional, with the coupling's operator by our own code. Each isotope below has VASP's error in a for the worst test with s-like spin, and for the worst with pure p or d spin, whose a comes from polarisation alone, where there was such a test. Those errors are percentages of the all-electron HSE06 value, and a positive one lies on the side away from zero. With p or d spin, much of r²SCAN's and PBEsol's difference from HSE06 in a is this error in the core's treatment, so b and the atoms' spins compare the functionals more fairly. The field gradients weren't tested in that way. Quadrupole couplings of B, Zn, Ga, Ge and In may be somewhat off. Searching 61 defects again, with three times the random moves, found a lower state at 7 of their 183 stable charges (4%).", "definitions": "Couplings are for H = S·A·I, with the state's whole spin S, and include the sign of the isotope's magnetic moment. The isotropic part a is the contact term. The axial part b is half of the dipolar principal value of largest size, so an axial tensor has a + 2b along its axis and a − b across it. At g = 2, 28.0 MHz splits a line by 1 mT. Vzz is the electric field gradient's principal value of largest size, and η is |Vxx − Vyy|/|Vzz|. In the methods other than HSE06, b and Vzz are from the principal values whose axes lie nearest to HSE06's. An atom's spin is the net spin, in electrons, of all the space that is nearer to it than to any other atom, so a vacancy's is shared among its neighbours. The parts by angular momentum are those within its PAW sphere, which misses much of a diffuse orbital and can take in some of a neighbour's. Places are in Å from the defect's middle. They and the axes are in the Cartesian frame of the primitive cell below. A small v is a vacancy.", "notes": ["Spin lies in the d shell of Mn. Except in high-spin d⁵ and octahedral d³, the missing orbital term can change its couplings by up to a factor of three, or even their sign."], "structure_in_HSE06": {"in_words": "One Cd lies on a 4-fold site of Ga, with 4 N at 2.16 to 2.26 Å. One Mn lies on a 4-fold site of Ga, with 4 N at 1.79 to 1.94 Å. Those two atoms are 3.21 Å apart.", "atoms_as_element_x_y_z_spin": ["Cd 0.80 0.46 1.31 0.00", "Mn -0.80 -0.46 -1.31 3.08", "N -1.01 -0.58 0.46 -0.12", "N 0.76 0.44 -1.88 -0.10", "N -2.37 0.51 -1.90 0.03", "N -0.75 -2.31 -1.90 0.03", "N 0.80 0.46 3.47 0.00", "N 2.57 -0.56 0.60 0.00", "N 0.80 2.51 0.60 0.00"]}, "spin_on_all_atoms_by_element": {"HSE06": {"Cd": 0.0, "Ga": 0.1, "Mn": 3.08, "N": -0.18}, "DD-PBE0": {"Cd": 0.0, "Ga": 0.1, "Mn": 2.97, "N": -0.08}, "r²SCAN": {"Cd": 0.0, "Ga": 0.12, "Mn": 2.89, "N": -0.01}, "PBEsol": {"Cd": 0.0, "Ga": 0.14, "Mn": 2.69, "N": 0.17}, "PBEsol on the mesh": {"Cd": 0.0, "Ga": 0.14, "Mn": 2.68, "N": 0.18}}, "isotopes": {"⁵⁵Mn": {"I": "5/2", "γ/2π_MHz/T": 10.529, "Q_barn": 0.33, "natural_abundance_percent": 100.0, "tests_on_radicals": {"with pure d spin": {"all_electron_a_in_HSE06_MHz": -291, "VASP's_error_percent": {"HSE06": -9, "r²SCAN": 13, "PBEsol": 0}}}}, "¹¹¹Cd": {"I": "1/2", "γ/2π_MHz/T": -9.069, "natural_abundance_percent": 12.8, "tests_on_radicals": {"with s-like spin": {"all_electron_a_in_HSE06_MHz": -3658, "VASP's_error_percent": {"HSE06": -2, "r²SCAN": -4, "PBEsol": 2}}, "VASP's_error_in_b_in_HSE06_percent": 3}}, "⁶⁹Ga": {"I": "3/2", "γ/2π_MHz/T": 10.248, "Q_barn": 0.171, "natural_abundance_percent": 60.108, "tests_on_radicals": {"with s-like spin": {"all_electron_a_in_HSE06_MHz": 1783, "VASP's_error_percent": {"HSE06": -1, "r²SCAN": -3, "PBEsol": 0}}, "with pure p spin": {"all_electron_a_in_HSE06_MHz": -310, "VASP's_error_percent": {"HSE06": 22, "r²SCAN": 31, "PBEsol": 5}}, "VASP's_error_in_b_in_HSE06_percent": -2}}, "¹⁴N": {"I": "1", "γ/2π_MHz/T": 3.078, "Q_barn": 0.02044, "natural_abundance_percent": 99.632, "tests_on_radicals": {"with s-like spin": {"all_electron_a_in_HSE06_MHz": 127, "VASP's_error_percent": {"HSE06": 2, "r²SCAN": 13, "PBEsol": 5}}, "with pure p spin": {"all_electron_a_in_HSE06_MHz": 26.2, "VASP's_error_percent": {"HSE06": 6, "r²SCAN": 67, "PBEsol": 22}}, "VASP's_error_in_b_in_HSE06_percent": 3}}}, "about_the_shells": "No symmetry was imposed on the runs. The approximate point group has those of the crystal's operations that keep the nearby atoms within 0.07 Å (0.2 Å in a flexible network, if its bonds match), and the main spins and their couplings within 15%, in HSE06 or on a mesh if one was run. Spins and tensors are averaged over it, since the supercell and its k-point often have less symmetry than the defect. Where they split like nuclei by more than that, the group found is too low. A shell is the nuclei of one element that lie about as far from the defect's middle and whose principal values match within about 5% of the largest, by symmetry or by chance. Its values are their mean, and its place, neighbours and axis are those of one of them. Only the defect's own atoms, those with the most spin and the most strongly coupled are given, and none that lies nearly as close to the defect's image in the next cell. The values are for one frozen structure, whose spin can be gathered on fewer atoms than ESR finds. A real centre that hops or tunnels between like distortions shows their average, and one on another of the host's sites may differ.", "approximate_point_group": "Cs", "shells": [{"nucleus": "⁵⁵Mn", "count": 1, "role": "the defect's own and the one with the most spin in HSE06", "place_Å": "-0.80 -0.46 -1.31", "neighbours": "4 N at 1.79 to 1.94 Å", "spin_on_each_atom": {"HSE06": 3.083, "DD-PBE0": 2.972, "r²SCAN": 2.893, "PBEsol": 2.686, "PBEsol on the mesh": 2.679}, "spin_in_its_sphere_in_HSE06": {"s": 0.021, "p": 0.026, "d": 2.981}, "isotropic_a_MHz": {"HSE06": -88.6, "DD-PBE0": -88.7, "r²SCAN": -65.4, "PBEsol": -81.8, "PBEsol on the mesh": -81.4}, "core's_part_of_a_in_HSE06_MHz": -252, "axial_b_MHz": {"HSE06": -42.4, "DD-PBE0": -42.6, "r²SCAN": -39.7, "PBEsol": -41.5, "PBEsol on the mesh": -41.8}, "principal_values_in_HSE06_MHz": [-173, -63.7, -28.7], "axis_of_b_in_HSE06": "-0.49 -0.28 0.83", "quadrupole_coupling_eQVzz/h_MHz": {"HSE06": 71.9, "DD-PBE0": 70.2, "r²SCAN": 63.8, "PBEsol": 63.9, "PBEsol on the mesh": 64.4}, "η_in_HSE06": 0.9}, {"nucleus": "¹¹¹Cd", "count": 1, "role": "the defect's own", "place_Å": "0.80 0.46 1.31", "from_the_nearest_atom_with_the_most_spin_Å": 3.21, "neighbours": "4 N at 2.16 to 2.26 Å", "spin_on_each_atom": {"HSE06": 0.002, "DD-PBE0": 0.003, "r²SCAN": 0.003, "PBEsol": 0.004, "PBEsol on the mesh": 0.004}, "spin_in_its_sphere_in_HSE06": {"s": 0.003, "p": 0.001, "d": -0.003}, "isotropic_a_MHz": {"HSE06": -27.5, "DD-PBE0": -24.6, "r²SCAN": -24.6, "PBEsol": -19.5, "PBEsol on the mesh": -19.5}, "axial_b_MHz": {"HSE06": 0.19, "DD-PBE0": 0.06, "r²SCAN": -0.11, "PBEsol": -0.51, "PBEsol on the mesh": -0.5}, "principal_values_in_HSE06_MHz": [-27.7, -27.7, -27.1], "axis_of_b_in_HSE06": "0.86 0.50 -0.12"}, {"nucleus": "⁶⁹Ga", "count": 2, "place_Å": "-2.44 0.49 1.29", "from_the_nearest_atom_with_the_most_spin_Å": 3.21, "neighbours": "4 N at 1.93 to 1.96 Å", "spin_on_each_atom": {"HSE06": 0.011, "DD-PBE0": 0.012, "r²SCAN": 0.014, "PBEsol": 0.016, "PBEsol on the mesh": 0.015}, "spin_in_its_sphere_in_HSE06": {"s": 0.005, "p": 0.009, "d": -0.001}, "isotropic_a_MHz": {"HSE06": 30.8, "DD-PBE0": 30.9, "r²SCAN": 36.5, "PBEsol": 36.7, "PBEsol on the mesh": 36.9}, "axial_b_MHz": {"HSE06": 1.77, "DD-PBE0": 1.95, "r²SCAN": 2.13, "PBEsol": 2.51, "PBEsol on the mesh": 2.48}, "principal_values_in_HSE06_MHz": [34.3, 29.1, 28.9], "axis_of_b_in_HSE06": "0.75 -0.39 -0.54", "quadrupole_coupling_eQVzz/h_MHz": {"HSE06": 14.1, "DD-PBE0": 14.0, "r²SCAN": 13.2, "PBEsol": 13.4, "PBEsol on the mesh": 13.4}, "η_in_HSE06": 0.73}, {"nucleus": "⁶⁹Ga", "count": 2, "place_Å": "2.44 -0.50 -1.28", "from_the_nearest_atom_with_the_most_spin_Å": 3.24, "neighbours": "4 N at 1.89 to 2.01 Å", "spin_on_each_atom": {"HSE06": 0.01, "DD-PBE0": 0.01, "r²SCAN": 0.011, "PBEsol": 0.013, "PBEsol on the mesh": 0.013}, "spin_in_its_sphere_in_HSE06": {"s": 0.004, "p": 0.007}, "isotropic_a_MHz": {"HSE06": 24.8, "DD-PBE0": 24.8, "r²SCAN": 28.7, "PBEsol": 28.7, "PBEsol on the mesh": 30.0}, "axial_b_MHz": {"HSE06": 1.45, "DD-PBE0": 1.54, "r²SCAN": 1.64, "PBEsol": 1.82, "PBEsol on the mesh": 1.81}, "principal_values_in_HSE06_MHz": [27.7, 23.5, 23.2], "axis_of_b_in_HSE06": "0.89 -0.34 0.31", "quadrupole_coupling_eQVzz/h_MHz": {"HSE06": 17.6, "DD-PBE0": 17.4, "r²SCAN": 16.6, "PBEsol": 16.6, "PBEsol on the mesh": 16.6}, "η_in_HSE06": 0.63}, {"nucleus": "⁶⁹Ga", "count": 2, "place_Å": "-2.38 2.34 -1.27", "from_the_nearest_atom_with_the_most_spin_Å": 3.22, "neighbours": "4 N at 1.94 to 1.95 Å", "spin_on_each_atom": {"HSE06": 0.013, "DD-PBE0": 0.013, "r²SCAN": 0.015, "PBEsol": 0.017, "PBEsol on the mesh": 0.017}, "spin_in_its_sphere_in_HSE06": {"s": 0.003, "p": 0.007, "d": 0.003}, "isotropic_a_MHz": {"HSE06": 19.2, "DD-PBE0": 20.2, "r²SCAN": 23.0, "PBEsol": 26.4, "PBEsol on the mesh": 28.2}, "axial_b_MHz": {"HSE06": 1.65, "DD-PBE0": 1.73, "r²SCAN": 1.79, "PBEsol": 1.97, "PBEsol on the mesh": 1.95}, "principal_values_in_HSE06_MHz": [22.5, 18.1, 16.9], "axis_of_b_in_HSE06": "0.03 0.93 0.37", "quadrupole_coupling_eQVzz/h_MHz": {"HSE06": 4.09, "DD-PBE0": 4.15, "r²SCAN": 4.08, "PBEsol": 4.19, "PBEsol on the mesh": 4.18}, "η_in_HSE06": 0.8}, {"nucleus": "⁶⁹Ga", "count": 1, "place_Å": "0.80 0.46 -3.88", "from_the_nearest_atom_with_the_most_spin_Å": 3.17, "neighbours": "4 N at 1.93 to 2.00 Å", "spin_on_each_atom": {"HSE06": 0.005, "DD-PBE0": 0.005, "r²SCAN": 0.006, "PBEsol": 0.006, "PBEsol on the mesh": 0.006}, "spin_in_its_sphere_in_HSE06": {"s": 0.003, "p": 0.003, "d": -0.001}, "isotropic_a_MHz": {"HSE06": 17.3, "DD-PBE0": 16.5, "r²SCAN": 18.9, "PBEsol": 17.0, "PBEsol on the mesh": 16.3}, "axial_b_MHz": {"HSE06": 0.84, "DD-PBE0": 0.86, "r²SCAN": 0.93, "PBEsol": 0.96, "PBEsol on the mesh": 0.97}, "principal_values_in_HSE06_MHz": [19.0, 16.6, 16.4], "axis_of_b_in_HSE06": "-0.38 -0.22 0.90", "quadrupole_coupling_eQVzz/h_MHz": {"HSE06": 17.2, "DD-PBE0": 17.0, "r²SCAN": 16.4, "PBEsol": 16.1, "PBEsol on the mesh": 16.2}, "η_in_HSE06": 0.08}, {"nucleus": "⁶⁹Ga", "count": 2, "place_Å": "-2.38 -3.22 -1.27", "from_the_nearest_atom_with_the_most_spin_Å": 3.17, "neighbours": "4 N at 1.94 to 1.97 Å", "spin_on_each_atom": {"HSE06": 0.006, "DD-PBE0": 0.006, "r²SCAN": 0.006, "PBEsol": 0.008, "PBEsol on the mesh": 0.008}, "spin_in_its_sphere_in_HSE06": {"s": 0.002, "p": 0.003}, "isotropic_a_MHz": {"HSE06": 13.2, "DD-PBE0": 13.1, "r²SCAN": 14.4, "PBEsol": 15.1, "PBEsol on the mesh": 15.1}, "axial_b_MHz": {"HSE06": 0.76, "DD-PBE0": 0.81, "r²SCAN": 0.8, "PBEsol": 0.98, "PBEsol on the mesh": 0.98}, "principal_values_in_HSE06_MHz": [14.7, 12.7, 12.2], "axis_of_b_in_HSE06": "0.66 0.73 -0.16", "quadrupole_coupling_eQVzz/h_MHz": {"HSE06": 7.58, "DD-PBE0": 7.66, "r²SCAN": 7.53, "PBEsol": 7.71, "PBEsol on the mesh": 7.64}, "η_in_HSE06": 0.47}, {"nucleus": "¹⁴N", "count": 1, "place_Å": "-1.01 -0.58 0.46", "from_the_nearest_atom_with_the_most_spin_Å": 1.79, "neighbours": "1 Mn at 1.79 Å, 2 Ga at 1.96 Å and 1 Cd at 2.26 Å", "spin_on_each_atom": {"HSE06": -0.121, "DD-PBE0": -0.085, "r²SCAN": -0.06, "PBEsol": -0.005, "PBEsol on the mesh": -0.006}, "spin_in_its_sphere_in_HSE06": {"s": -0.008, "p": -0.105}, "isotropic_a_MHz": {"HSE06": -4.96, "DD-PBE0": -4.07, "r²SCAN": -3.14, "PBEsol": -2.61, "PBEsol on the mesh": -2.62}, "core's_part_of_a_in_HSE06_MHz": 2.46, "axial_b_MHz": {"HSE06": -1.87, "DD-PBE0": -1.64, "r²SCAN": -1.45, "PBEsol": -1.13, "PBEsol on the mesh": -1.13}, "principal_values_in_HSE06_MHz": [-8.71, -4.89, -1.29], "quadrupole_coupling_eQVzz/h_MHz": {"HSE06": 1.28, "DD-PBE0": 1.16, "r²SCAN": 1.06, "PBEsol": 0.72, "PBEsol on the mesh": 0.72}, "η_in_HSE06": 0.41}], "agreement_between_methods": {"about": "Each is against HSE06. The overlap is 1 − Σ|s − s′|/Σ(|s| + |s′|) over all atoms, and is 1 where their spins are the same. The counts and the mean are over the shells above that have a principal value of 5 MHz or more in HSE06, and the mean is of the changes' sizes, in the principal value whose axis lies nearest to that of HSE06's largest.", "DD-PBE0": {"overlap_of_the_atoms'_spins": 0.97, "shells_with_the_same_sign_of_a": "8 of 8", "same_strongest_shell": true, "mean_change_in_the_largest_principal_value_percent": 5}, "r²SCAN": {"overlap_of_the_atoms'_spins": 0.94, "shells_with_the_same_sign_of_a": "8 of 8", "same_strongest_shell": true, "mean_change_in_the_largest_principal_value_percent": 16}, "PBEsol": {"overlap_of_the_atoms'_spins": 0.88, "shells_with_the_same_sign_of_a": "8 of 8", "same_strongest_shell": true, "mean_change_in_the_largest_principal_value_percent": 21}}, "host_crystal": {"space_group": "P6_3mc", "primitive_cell_Å": ["3.1839 0.0000 0.0000", "-1.5920 2.7574 0.0000", "0.0000 0.0000 5.1846"], "supercell_matrix": [[3, -1, 1], [-2, -3, 2], [1, -2, -2]], "nearest_image_Å": 12.6}, "run_times": ["a rough start in PBEsol or PBEsol+U, an HSE06 relaxation, and the couplings in HSE06 and then in the three other methods, and in PBEsol on a mesh, in VASP (156 atoms): 12,116 s on 32 vCPUs (Intel Xeon)."]}